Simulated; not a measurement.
{"formula": "FeAlF6", "space_group": "R-3", "property": "surface energy and band edges", "of": {"face": "(0 1 -1 2)", "termination": "F, with 2 F at 1.36 Å beneath it as cut"}, "method": {"name": "r²SCAN+U (U = 2.5 eV on Fe) on a slab, with HSE06 for the band edges that are marked so", "program": "dft", "known_error": "Magnets with a gap are untested, and on ten faces of other crystals ionisation energies were on average 0.8 eV too low in r²SCAN and 0.4 eV off in HSE06, and up to 1.7 and 1.1 too low. No slab in those tests had a U."}, "notes": ["The slab was started in the crystal's magnetic order, and no other was tried at the face.", "The band edges are the crystal's own, and leave out the face's states in the gap.", "The moments are sizes, for each element's outermost atoms, however deep those lie. Each is within a sphere whose radius is about 0.4 of its atom's shortest bond, so a change in that bond at the face changes the value by that alone.", "The cut parts a slightly buckled plane of atoms, and a face that ends in the whole plane can have very different values.", "The cut breaks 7.7 Fe–F (1.94 Å) bonds per nm², for the two new faces together.", "With a U, the d or f electrons at a face may have several states, and no other was sought.", "The slab is bare and stoichiometric. A learned potential (PET-OMat) chose its cut and starting positions, from which r²SCAN+U relaxed it, with its middle held. A reconstruction may have been missed.", "The remaining notes are on the crystal's structure and ground state.", "In our tests on five chlorides and bromides, the gap in r²SCAN with a U was up to 1.5 eV too narrow. We have tested no fluoride, whose gap may be several eV too narrow.", "r²SCAN+U can choose the wrong magnetic order, or give one to a crystal that really has none."], "values": {"surface_energy_J_per_m2": 0.89, "ionisation_energy_eV": 11.69, "electron_affinity_eV": 7.47, "ionisation_energy_hse06_eV": 12.75, "electron_affinity_hse06_eV": 7.12, "gap_at_face_eV": 2.43, "filled_surface_states_above_valence_top_eV": 1.79, "tensile_surface_stress_averaged_over_directions_N_per_m": 0.4, "outer_atoms_move_out_from_slab_middle_A": {"F": 0.0}, "moment_within_spheres_of_topmost_atoms_μB": {"Fe": 4.03}, "their_moment_within_spheres_in_the_crystal_μB": {"Fe": 4.13}}, "structure": {"cell": {"a": 4.987, "c": 12.973}, "sites": [["Fe", "3a", 0, 0, 0], ["Al", "3b", 0, 0, 0.5], ["F", "18f", 0.013, 0.4046, 0.247]], "relaxed_in": "r²SCAN+U (U = 2.5 eV on Fe)", "starting_structure": "a calculated one from the Alexandria database", "slab": {"atoms": 80, "thickness_A": 18.0, "surface_cell": {"a": 4.99, "b": 10.39, "gamma": 90.0}}}, "ground_state": {"method": "r²SCAN+U", "program": "dft", "energy_above_hull_meV_per_atom": 13, "magnetic_order": "antiferromagnetic"}, "run_times": {"this_property": ["The learned potential PET-OMat, first guess at the structure, which DFT may not use (16 atoms): 10 s on 4 vCPUs (AMD EPYC).", "The learned potential PET-OMat, screening and relaxations of candidate slabs, 4 runs: from 2.2 min (at most 96 atoms, 1 face) to 11 min (at most 96 atoms, 10 faces) on 16 vCPUs, summing to 21 min.", "r²SCAN+U relaxation in a fixed cell, 6 runs (spin-polarised, cell with vacuum): from 46 s (80 atoms, 4 k-points, 7 steps) to 2.3 min (112 atoms, 8 k-points, 5 steps) on 16 vCPUs (AMD EPYC), summing to 9.0 min.", "r²SCAN+U single point, 9 runs (spin-polarised, cell with vacuum): from 17 s (48 atoms, 6 k-points) to 2.2 min (128 atoms, 9 k-points) on 16 vCPUs (AMD EPYC), summing to 8.1 min.", "r²SCAN+U single point, 3 runs (16 atoms, spin-polarised): from 17 s (70 k-points) to 26 s (90 k-points) on 4 vCPUs (AMD EPYC), summing to 65 s.", "r²SCAN+U single point with band energies, 3 runs (spin-polarised, cell with vacuum): from 1.8 min (80 atoms, 10 k-points, bands at 22 k-points) to 3.9 min (128 atoms, 9 k-points, bands at 17 k-points) on 16 vCPUs (AMD EPYC), summing to 9.1 min.", "r²SCAN+U single point with band energies, 2 runs (16 atoms, bands at 1 k-point, spin-polarised): 7 s (32 k-points) and 8 s (49 k-points) on 4 vCPUs (AMD EPYC).", "HSE06 single point (16 atoms, 32 k-points, spin-polarised): 13 s on 16 vCPUs (AMD EPYC).", "HSE06 single point, 3 runs (spin-polarised, cell with vacuum): from 2.5 min (48 atoms, 6 k-points) to 3.4 min (80 atoms, 4 k-points) on 16 vCPUs (AMD EPYC), summing to 8.9 min.", "Together these used 15 vCPU-hours.", "These runs were for 3 cuts of its faces together."]}}